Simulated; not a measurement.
{"formula": "TaVW", "space_group": "Imma", "property": "surface energy and work function", "of": {"face": "(0 0 1)", "termination": "half a plane of V, with Ta at 0.91 Å beneath it as cut"}, "method": {"name": "r²SCAN on a slab", "program": "dft", "known_error": "In our r²SCAN tests, work functions were 0.2 eV too low on average and up to 0.7 (37 faces of 16 crystals), and five elements' mean surface energies within 21% of measurement; compounds' are untested."}, "notes": ["The surface stress is rough: in our test on one face of a metal, it went from 0.8 to 1.9 N/m with the mesh and the thickness.", "The cut leaves half of one plane on each side, and a face that ends in a whole plane can have very different values.", "The cut breaks 22.6 Ta–V (3.01 to 3.04 Å), 15.1 Ta–W (3.02 Å), 15.1 V–W (2.57 Å) and 7.5 Ta–Ta (3.13 Å) bonds per nm², for the two new faces together.", "The slab is bare and stoichiometric. A learned potential (PET-OMat) chose its cut and starting positions, from which r²SCAN relaxed it. A reconstruction may have been missed, and no other thickness was tried.", "The values leave out spin–orbit coupling."], "structure": {"cell": {"a": 5.106, "b": 5.2, "c": 7.267}, "sites": [["Ta", "4e", 0, 0.25, 0.6249], ["V", "4c", 0.25, 0.25, 0.25], ["W", "4a", 0, 0, 0]], "relaxed_in": "r²SCAN", "starting_structure": "a calculated one, made by putting other elements into a structure from the Materials Project or the Crystallography Open Database and relaxing it with the learned potential PET-OMat", "slab": {"atoms": 48, "thickness_A": 14.5, "surface_cell": {"a": 5.11, "b": 10.4, "gamma": 90.0}}}, "values": {"surface_energy_J_per_m2": 3.27, "work_function_eV": 3.91, "tensile_surface_stress_averaged_over_directions_N_per_m": 3.7, "outer_atoms_move_out_from_slab_middle_A": {"V": -0.12}}, "ground_state": {"method": "r²SCAN", "program": "dft", "energy_above_hull_meV_per_atom": 12, "magnetic_order": "none"}, "notes_on_the_results": {"notes": ["Relaxing forms new V–V bonds of 1.84 Å.", "Another cut of this face gives 3.32 J/m², as the mean of its two sides."]}, "run_times": {"this_property": ["The learned potential PET-OMat, first guess at the structure, which DFT may not use (6 atoms): 7 s on 4 vCPUs (Intel Xeon).", "The learned potential PET-OMat, screening and relaxations of candidate slabs, 4 runs (at most 112 atoms): from 42 s (1 face) to 2.4 min (12 faces) on 16 vCPUs, summing to 4.5 min.", "r²SCAN relaxation in a fixed cell, 2 runs (24 atoms, cell with vacuum, 6 steps): 2.1 min (49 k-points) and 4.0 min (56 k-points) on 4 vCPUs (Intel Xeon).", "r²SCAN relaxation in a fixed cell (48 atoms, 32 k-points, cell with vacuum, 7 steps): 2.8 min on 16 vCPUs (Intel Xeon).", "r²SCAN single point, 7 runs: from 52 s (6 atoms, 1,936 k-points) to 3.6 min (48 atoms, 66 k-points, cell with vacuum) on 4 vCPUs, summing to 12 min.", "r²SCAN relaxation in a fixed cell, 2 runs (cell with vacuum): 43 s (24 atoms, 64 k-points, 5 steps) and 4.0 min (48 atoms, 35 k-points, 7 steps) on 16 vCPUs (AMD EPYC).", "r²SCAN single point, 3 runs: from 46 s (12 atoms, 1,232 k-points) to 2.5 min (48 atoms, 77 k-points, cell with vacuum) on 16 vCPUs (AMD EPYC), summing to 4.1 min.", "Together these used 5.5 vCPU-hours.", "These runs were for 5 cuts of its faces together."]}}